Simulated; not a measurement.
{"formula": "CsTl2OsCl8", "space_group": "P2/m", "property": "band gap", "method": {"name": "HSE06, without phonons or spin–orbit coupling", "program": "dft", "known_error": "In our one test on a magnet of a 4d or 5d metal HSE06's gap was about 2 eV wider than the measured one, and in 44 magnetic insulators of 3d metals it missed by 0.7 eV on average."}, "notes": ["Whether the gap is direct is judged in the zone of the magnetic cell, which is twice as large as the crystal's primitive cell and folds its bands.", "Spin–orbit coupling, which is left out, may narrow or close this gap.", "In our tests on 202 insulators with thallium, it took 0.15 eV off the gap in the median, and up to 1.0.", "HSE06 with spin–orbit coupling isn't set up here for magnets.", "The remaining notes are on the crystal's structure and ground state.", "The ground state's two gaps alone don't show whether spin–orbit coupling has inverted the bands.", "The magnetic orders were compared without spin–orbit coupling, which is strong on Os, and can change which is lowest.", "r²SCAN+rVV10 can choose the wrong magnetic order, or give one to a crystal that really has none."], "values": {"band_gap_eV": 0.86, "gap_type": "direct", "least_direct_gap_eV": 0.86, "band_gap_with_spin_orbit_eV": null}, "structure": {"cell": {"a": 5.835, "b": 9.539, "c": 6.924, "beta": 111.78}, "sites": [["Cs", "1a", 0, 0, 0], ["Tl", "2l", 0.5, 0.2362, 0.5], ["Os", "1b", 0, 0.5, 0], ["Cl", "2m", 0.3573, 0, 0.695], ["Cl", "2n", 0.4142, 0.5, 0.1992], ["Cl", "4o", 0.0581, 0.3277, 0.7856]], "relaxed_in": "r²SCAN+rVV10", "starting_structure": "a calculated one from the Alexandria database"}, "ground_state": {"method": "r²SCAN+rVV10", "program": "dft", "energy_above_hull_meV_per_atom": 97, "band_gap_eV": 0.36, "band_gap_with_spin_orbit_eV": 0.23, "magnetic_order": "antiferromagnetic"}, "run_times": {"this_property": ["HSE06 single point with band energies, 2 runs (24 atoms, 12 k-points, bands at 5 k-points, spin-polarised): 85 to 94 s each on 32 vCPUs (Intel Xeon).", "PBEsol+U single point, 5 runs (24 atoms, 4 k-points, spin-polarised): 11 to 22 s each on 4 vCPUs (Intel Xeon), summing to 90 s.", "PBEsol+U search for the lowest filling of the orbitals (24 atoms, 4 k-points, spin-polarised, light settings): 51 s on 4 vCPUs (Intel Xeon).", "Together these used 1.7 vCPU-hours."]}}